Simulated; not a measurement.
{"material": "amorphous As₅S₈₅Se₁₀", "nominal_atomic_percent": {"As": 5.0, "S": 85.0, "Se": 10.0}, "how_its_cells_were_made": "A learned potential (a NEP) cooled 6 melts of about 100 atoms (starting temperature 1200 K) at 0.7 K/ps, under 0.3 GPa, and another, PET-MAD, annealed them. VASP, in r²SCAN+rVV10 without spin, then relaxed each glass's atoms and volume at 0 K. The melts were cooled under a load, which was chosen to bring six trial glasses near their measured densities. So fast a quench leaves more disorder than a real glass has, and the composition may really crystallise or unmix.", "cells": 6, "density": {"method": "The volume that VASP's r²SCAN+rVV10 gave after the learned potential's quench.", "known_error": "It was about 4% under the measured density in 32 chalcogenide glasses and films.", "g_per_cm3": 2.32}, "thermal_conductivity": {"method": "Calculated by the harmonic theory of Allen and Feldman, in r²SCAN+rVV10 without spin, by our plane-wave PAW DFT code. That relaxed each cell's atoms again at its volume, to 0.003 eV/Å, and found its force constants by perturbation theory, at 300 eV and Γ. They were interpolated to 4×4×4 wavevectors, with the long-ranged forces of the Born charges. A mode's diffusivity sums its couplings to the others by the heat flux, and we gave that sum's delta function a Gaussian's standard deviation of 0.59 to 0.64 meV, which is four spacings of the lower half of the modes. The modes have Bose–Einstein statistics, and the structure is frozen at every temperature. Anharmonicity, the long free paths of sound waves, any electrons' heat and a film's interfaces are left out.", "known_error": "It usually reads low, and it failed its check on changes. For about 35 chalcogenide glasses and films at room temperature, it gave a median of about 0.75 of the measured value, and 0.6 to 1.15 for eight in ten. Most bulk selenides read about 0.7, as did Ge₂Sb₂Te₅, the best-measured film, while one laboratory's films and two Te-rich glasses mostly read high. It followed the changes among bulk Ge–Ga–Se glasses, but among like tellurides it did worse than assuming none. Other temperatures are unchecked, and many such glasses soften or crystallise below 600 K.", "numerical_tests": "In tests on about ten chalcogenide cells, another k-point moved the value at 300 K by up to 4%, and the recommended 500 eV by about 1% at most. Leaving out the Born charges' forces lowered it by 2 to 6%. VASP's force constants, with our own sum, gave 7% more in one cell. Twice the atoms moved GeSe₂'s by −1 ± 3%.", "cautions": ["Some of these results are doubtful; see the notes after them."], "at_300_k_w_per_m_k": 0.142, "its_standard_error_over_the_cells": 0.003, "by_cell_at_300_k_w_per_m_k": {"1": 0.146, "2": 0.137, "3": 0.146, "4": 0.13, "5": 0.141, "6": 0.151}, "thermal_diffusivity_at_300_k_mm2_per_s": 0.108, "by_temperature_w_per_m_k": {"100 K": 0.128, "150 K": 0.136, "200 K": 0.139, "250 K": 0.141, "300 K": 0.142, "400 K": 0.143, "500 K": 0.144, "600 K": 0.144}, "notes_on_the_results": {"cautions": ["In cell 3, some interpolated modes away from Γ are imaginary, and are left out."]}}, "minimum_thermal_conductivity": {"method": "Cahill and Pohl's formula, for comparison, with the speeds of sound from Voigt's averages of VASP's r²SCAN+rVV10 elastic constants. For those a learned potential proposed how the ions follow a strain.", "known_error": "It reads high. For about 35 chalcogenides, the value at 300 K was a median 1.3 times the measured one, and 1.1 to 2.1 for eight in ten. Such cells' Young's moduli average about 14% under the measured ones, so the speeds are probably a little low.", "longitudinal_and_transverse_speeds_km_per_s": [2.41, 1.26], "at_300_k_w_per_m_k": 0.29, "at_high_temperature_w_per_m_k": 0.3}, "thermodynamics": {"method": "Our harmonic sums over the same r²SCAN+rVV10 modes of our DFT code, at constant volume.", "known_error": "They weren't checked against measurements. They leave out anharmonicity, expansion, the glass transition and the configurational entropy.", "heat_capacity_j_per_g_k": {"100 K": 0.347, "150 K": 0.44, "200 K": 0.501, "250 K": 0.541, "300 K": 0.566, "400 K": 0.596, "500 K": 0.611, "600 K": 0.62}, "vibrational_entropy_at_300_k_j_per_k_and_mole_of_atoms": 34.1, "zero_point_energy_mev_per_atom": 40.6}, "vibrations": {"method": "Our sums over the same harmonic r²SCAN+rVV10 modes and Allen–Feldman diffusivities of our DFT code, with the cells pooled. A participation ratio is 1 where all atoms share a mode's energy equally.", "known_error": "They weren't checked against measurements. In four cells of various glasses, VASP's wavenumbers agreed within about 5 cm⁻¹ (root mean square). So small a cell describes the lowest band poorly, and overstates a localised mode's participation ratio.", "columns": ["per cent of the modes", "their mean diffusivity in mm²/s", "per cent of the conductivity at 300 K", "their mean participation ratio at Γ", "per cent of the infrared intensity at Γ, by the Born charges of every cell"], "by_wavenumber_per_cm": {"0 to 50": [14.1, 0.314, 46.2, 0.45, 0.7], "50 to 100": [18.9, 0.179, 35.1, 0.45, 2.7], "100 to 150": [10.4, 0.086, 9.1, 0.3, 4.4], "150 to 200": [9.6, 0.054, 5.2, 0.22, 6.3], "200 to 250": [9.6, 0.024, 2.2, 0.14, 10.4], "250 to 300": [4.7, 0.007, 0.3, 0.07, 8.0], "300 to 350": [5.9, 0.009, 0.4, 0.05, 26.1], "350 to 400": [8.1, 0.01, 0.7, 0.08, 14.5], "400 to 450": [6.3, 0.006, 0.3, 0.07, 9.2], "450 to 500": [10.0, 0.005, 0.4, 0.06, 11.3], "500 to 550": [2.1, 0.002, 0.0, 0.03, 3.3], "550 to 600": [0.2, 0.0, 0.0, 0.03, 0.4], "600 to 650": [0.1, 0.007, 0.0, 0.02, 2.7]}}, "dielectric_response": {"method": "Perturbation theory in r²SCAN+rVV10 by our DFT code, on one shifted k-point, with the ions' part from the harmonic modes at Γ. One soft mode can dominate that part in a cell, so these are medians over every cell.", "known_error": "These weren't checked against measurements, and defect levels in a quenched cell's gap can inflate them. In 99 chalcogenide cells the electronic constant was a median 6% above that of a method in VASP, and the static one 9%.", "electronic_dielectric_constant": 4.83, "static_dielectric_constant": 5.35, "mean_born_charges_e": {"As": 1.41, "S": -0.09, "Se": 0.12}}, "run_times": ["r²SCAN+rVV10 relaxation, perturbation theory with a field and Allen–Feldman sums in our DFT code, 6 runs (97 to 102 atoms): 527 to 833 s each on 16 vCPUs (AMD EPYC)."]}